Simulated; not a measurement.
{"formula": "Eu2RuH6", "space_group": "Fm-3m", "property": "magnetic ordering temperature, exchange couplings and magnons", "method": {"name": "r²SCAN+U (U = 5.4 eV on Eu) linear response, with a classical Monte Carlo", "program": "The DFT code and UppASD 6.0.2", "known_error": "It gave 0.5 to 2.9 times the measured one, and came within a quarter for none."}, "notes": ["The spins are turned slightly, with all the electrons free to relax, and the energy is mapped on E = −Σ J e·e over pairs of unit vectors, so a positive J favours parallel spins.", "The magnons are from linear spin-wave theory without anisotropy.", "The Curie–Weiss temperature is much rougher than an ordering temperature, and can have the wrong sign where couplings compete.", "A coupling's neighbours are the number of such pairs that an atom of its first site has, on average.", "With the same couplings, quantum spins S would have mean-field and Curie–Weiss temperatures (S + 1)/S times as large as these classical ones.", "The model leaves out the spins' dipolar energy, which matters where they order at a few kelvin.", "With a U the couplings and magnons may still be too strong. Classical spins order too low, which can hide that in the temperature.", "The remaining notes are on the crystal's structure and ground state.", "r²SCAN can make the volume of a compound of divalent Eu 5% too small.", "r²SCAN puts europium's filled 4f states too high, so the real gap may be much wider than r²SCAN's.", "r²SCAN can choose the wrong magnetic order, or give one to a crystal that really has none."], "values": {"curie_temperature_K": 42, "mean_field_temperature_K": 52, "curie_weiss_temperature_K": 52, "model_keeps_the_order": true, "magnon_bandwidth_meV": 5.8, "spin_wave_stiffness_meV_Å2": 13, "exchange_stiffness_pJ_per_m": 0.68, "mean_spins_with_what_they_induce_μB": {"Eu": 7.0}, "chief_couplings": [{"pair": "Eu–Eu", "distance_Å": 3.73, "neighbours": 6, "J_meV": 1.5}, {"pair": "Eu–Eu", "distance_Å": 5.28, "neighbours": 12, "J_meV": 0.28}, {"pair": "Eu–Eu", "distance_Å": 6.47, "neighbours": 4, "J_meV": 0.32}, {"pair": "Eu–Eu", "distance_Å": 6.47, "neighbours": 4, "J_meV": -0.01}]}, "measured": ["The measured Curie temperature of its Eu atoms is 28 K (quoted by Stadnik and Moyer, Journal of the Less-Common Metals, 1984).", "Measured: Curie-Weiss temperature 43 K (magnetic susceptibility).", "Measured: Curie-Weiss temperature 43 K (Sr2RuH6 type, powder, Curie-Weiss fit 85-296 K, Faraday method susceptibility)."], "structure": {"cell": {"a": 7.469}, "sites": [["Eu", "8c", 0.25, 0.25, 0.25], ["Ru", "4a", 0, 0, 0], ["H", "24e", 0.2303, 0, 0]], "relaxed_in": "r²SCAN", "starting_structure": "a calculated one from the Materials Project"}, "ground_state": {"method": "r²SCAN", "program": "dft", "energy_above_hull_meV_per_atom": 0, "magnetic_order": "ferromagnetic"}, "notes_on_the_results": {"notes": ["Europium's couplings are weak, so they can be sensitive to the PAW data, to the U, and to the orbitals on which that acts, which here are orthogonalised pseudo-atomic ones.", "In this calculation it is an insulator.", "All of one atom's couplings add up to: Eu +13.4 meV. The model fades them out between 7 and 14 Å, and each sum is of the faded ones, though the chief couplings are given whole.", "In the model this order is stable against every small turn, so no spiral, canting or other order lies lower.", "The response is on a k-mesh of 216 points, with a smearing of 0.05 eV."]}, "run_times": {"this_property": ["r²SCAN+U single point (9 atoms, 5×5×5 k-mesh, spin-polarised, light settings): 6 s on 4 vCPUs (AMD EPYC).", "r²SCAN+U single point with exchange couplings (9 atoms, 6×6×6 k-mesh, spin-polarised): 3.0 min on 4 vCPUs (Intel Xeon).", "UppASD, classical Heisenberg Monte Carlo temperature scan with the model's ground state and spin waves (2 spins and 250 couplings per cell, supercells of some thousands of spins): 1.8 min on 2 vCPUs (AMD EPYC).", "Together these used 16 vCPU-minutes."]}}